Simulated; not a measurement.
{"material": "amorphous Al₆₀Si₄₀ oxide", "nominal_atomic_percent": {"Al": 22.22, "O": 62.96, "Si": 14.81}, "how_its_cells_were_made": "The learned potential PET-MAD-S 1.6 cooled 6 melts of about 99 atoms (starting temperature 3500 to 4400 K) at 78 to 97 K/ps, with its pressure corrected to DFT's, to 45% of their starting temperature, and then to 300 K in a few ps. VASP, in r²SCAN+rVV10 without spin, then relaxed each glass's atoms and volume at 0 K. Springs kept the hot anions from pairing. So fast a quench leaves more disorder than a real glass has, and the composition may really crystallise or unmix.", "cell": "Number 3 of 6. One cell's values scatter about the glass's.", "atoms_in_the_cell": {"Al": 22, "O": 61, "Si": 14}, "structure": {"method": "A learned potential's quench, last relaxed in r²SCAN+rVV10 by our DFT code.", "cubic_cell_side_angstrom": 10.501, "positions_angstrom": {"Al": [[6.68, 2.11, 5.27], [9.59, 2.18, 1.48], [2.86, 5.51, 2.36], [10.09, 7.4, 10.38], [7.88, 3.95, 7.09], [7.26, 0.26, 2.65], [1.67, 3.55, 0.78], [4.3, 5.32, 10.09], [1.35, 9.82, 3.7], [2.94, 9.14, 5.95], [10.21, 2.16, 8.98], [9.43, 0.18, 4.66], [4.95, 10.12, 0.87], [4.32, 0.78, 3.75], [8.3, 3.98, 3.68], [4.11, 7.52, 8.11], [1.28, 8.53, 8.67], [5.83, 9.49, 5.61], [8.71, 0.04, 10.33], [1.55, 0.29, 0.41], [9.73, 8.97, 2.04], [2.11, 4.5, 5.64]], "O": [[5.52, 0.45, 2.42], [2.87, 7.22, 2.05], [7.02, 3.9, 2.53], [9.3, 5.9, 10.04], [5.42, 0.68, 5.18], [10.27, 7.64, 8.49], [7.18, 9.81, 9.85], [7.38, 1.89, 6.92], [5.47, 3.29, 4.74], [0.97, 2.46, 2.09], [5.03, 1.09, 10.4], [4.3, 3.51, 9.2], [6.92, 9.9, 7.17], [9.57, 9.08, 0.23], [9.43, 2.65, 3.25], [9.77, 7.51, 6.01], [3.61, 2.32, 3.28], [8.95, 3.46, 8.62], [4.38, 5.74, 8.22], [3.07, 4.64, 0.72], [7.95, 3.54, 5.32], [4.55, 8.52, 6.29], [5.32, 8.5, 8.79], [8.91, 0.8, 8.7], [7.81, 7.77, 8.07], [6.14, 4.06, 7.34], [3.5, 1.27, 8.29], [0.94, 3.46, 4.85], [9.16, 5.39, 3.33], [0.52, 3.74, 9.9], [2.17, 0.08, 6.48], [4.71, 4.84, 2.61], [10.09, 7.23, 1.71], [1.46, 10.27, 9.07], [5.46, 8.55, 1.47], [2.55, 8.15, 7.61], [9.33, 0.03, 6.34], [1.06, 5.01, 1.96], [7.85, 9.06, 2.31], [0.95, 9.94, 1.9], [0.92, 2.0, 7.8], [2.52, 1.93, 0.12], [6.24, 8.65, 4.15], [3.4, 3.86, 6.64], [9.99, 9.3, 3.76], [8.9, 3.56, 0.73], [8.35, 0.88, 1.4], [7.81, 0.85, 4.21], [3.2, 9.59, 0.59], [3.03, 4.76, 4.11], [0.82, 6.56, 3.88], [8.69, 5.51, 7.2], [3.72, 7.07, 10.05], [5.86, 5.24, 0.35], [10.39, 1.22, 0.07], [1.44, 5.97, 6.26], [1.55, 8.49, 5.1], [1.39, 7.87, 10.33], [6.73, 6.53, 2.54], [0.55, 0.94, 4.24], [3.1, 10.06, 4.05]], "Si": [[2.0, 0.84, 7.83], [9.46, 4.34, 9.96], [6.2, 5.12, 1.91], [9.11, 7.02, 7.43], [4.3, 3.7, 3.77], [0.53, 2.48, 3.7], [8.16, 0.55, 7.28], [6.81, 8.92, 8.58], [6.5, 8.12, 2.63], [2.87, 7.94, 0.62], [4.6, 4.21, 7.64], [3.91, 1.95, 9.68], [10.45, 5.97, 2.69], [0.71, 7.11, 5.38]]}}, "density": {"method": "The volume that VASP's r²SCAN+rVV10 gave after the learned potential's quench.", "known_error": "It was 4% from the measured density (root mean square) in 45 oxide glasses and dense films.", "g_per_cm3": 2.81}, "thermal_conductivity": {"method": "Calculated by the harmonic theory of Allen and Feldman, in r²SCAN+rVV10 without spin, by our plane-wave PAW DFT code. That relaxed the cell's atoms again at its volume, to 0.003 eV/Å, and found its force constants by perturbation theory, at 500 eV and Γ. They were interpolated to 4×4×4 wavevectors, with the long-ranged forces of the Born charges. A mode's diffusivity sums its couplings to the others by the heat flux, and we gave that sum's delta function a Gaussian's standard deviation of 1.6 meV, which is four spacings of the lower half of the modes. The modes have Bose–Einstein statistics, and the structure is frozen at every temperature. Anharmonicity, the long free paths of sound waves, any electrons' heat and a film's interfaces are left out.", "known_error": "It usually reads low, and it failed its check on films. For about 55 bulk oxide glasses at room temperature, it gave a median 0.8 of the measured value, and 0.65 to 1.1 for eight in ten. About a quarter of those were measured as diffusivities, which we multiplied by our own heat capacities. For 19 oxide and nitride films the median was 0.8 too, but that range was 0.5 to 1.6, and it predicted the changes between one laboratory's films no better than assuming none. In–Zn and In–Ga–Zn oxides read 0.45 to 0.75, and no oxide of Hf or Zr could be checked. Other temperatures are nearly unchecked, and the cold values can be much lower still, as Si₃N₄'s was at 100 K.", "at_300_k_w_per_m_k": 1.18, "along_x_y_and_z_at_300_k_w_per_m_k": [1.17, 1.24, 1.13], "by_temperature_w_per_m_k": {"100 K": 0.493, "150 K": 0.747, "200 K": 0.938, "250 K": 1.08, "300 K": 1.18, "400 K": 1.31, "500 K": 1.39, "600 K": 1.44}}, "dielectric_response": {"method": "Perturbation theory in r²SCAN+rVV10 by our DFT code, on a shifted 2×2×2 mesh, with the ions' part from the harmonic modes at Γ. One soft mode can dominate that part in a cell.", "known_error": "These weren't themselves checked against measurements. In 356 oxide cells both constants were a median 2% above those of a method in VASP, whose static constant erred by about 25% against measured oxides. That one was 1.6 to 1.8 times too high for five of nine films with much La or Zr, and only 0.4 to 0.6 of the four highest measured constants, those of Nb₂O₅, SrTa₂O₆, LaLuO₃ and a bismuth borate.", "electronic_dielectric_constant": 2.56, "static_dielectric_constant": 6.89, "mean_born_charges_e": {"Al": 2.79, "O": -1.73, "Si": 3.16}}, "run_times": ["r²SCAN+rVV10 relaxation, perturbation theory with a field and Allen–Feldman sums in our DFT code (97 atoms): 347 s on 16 vCPUs (AMD EPYC)."]}